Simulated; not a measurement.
{"formula": "Ca2PdSn", "space_group": "Amm2", "property": "optical response and colour of a metal", "method": {"name": "r²SCAN", "program": "dft", "known_error": "In our tests on 21 metals, its reflectance near 633 nm missed the measured one by 4 percentage points in the median, but by 19 to 28 in copper, TiN and AuAl₂, and in an earlier test by 38 in VN."}, "notes": ["The spectrum is that of independent particles, without local fields or spin–orbit coupling. The free electrons' damping isn't calculated, but taken as 0.1 eV. The transitions between bands are smeared by 0.1 eV, and their lifetimes, which would smooth peaks and dips, are left out.", "A reflectance is a flat surface's at normal incidence, and the colour is that of its mirror reflection in daylight. They and ε are means over polarisations. The film is free-standing and has that mean ε, and the sunlight is AM1.5G. The sphere is far smaller than the wavelength, and a value for a range is a mean over photon energy. The dip is the lowest clear local minimum from 390 to 750 nm, and its place is only rough.", "The lowest plasmon is taken as the first energy at which ε₁ rises through zero with an ε₂ under 2, or under 5 if that zero is sharp. The strongest peak of energy loss can lie far higher."], "values": {"unscreened_plasma_energy_of_free_electrons_eV": 3.82, "least_unscreened_plasma_energy_over_polarisations_eV": 2.54, "polarisation_of_plasmon_and_onset": "along a", "lowest_plasmon_eV": 6.73, "interband_onset_eV": null, "reflectance_percent": {"450 nm": 55, "550 nm": 52, "633 nm": 58, "650 nm": 59}, "permittivity_at_633_nm": {"ε1": -6.2, "ε2": 12}, "dip_in_reflectance": {"wavelength_nm": 510, "reflectance_percent": 49}, "interband_ε2": {"0.5 eV": 28, "0.75 eV": 14, "1 eV": 12, "1.25 eV": 14, "1.5 eV": 21, "2 eV": 11, "3 eV": 6.7, "5 eV": 4.8}, "plasmonic_quality_−ε1/ε2_at_633_nm": 0.51, "colour_CIELAB": {"L*": 77, "a*": 5, "b*": -2, "C*": 5}, "sunlight_absorbed_by_an_opaque_piece_percent": 46, "daylight_through_a_10_nm_film_percent": 40, "width_of_hyperbolic_range_eV": 0.0, "absorption_of_a_small_sphere_in_water_um2_per_um3": {"400 to 700 nm": 25, "700 to 1350 nm": 6.2}, "mean_interband_ε2_from_800_to_2500_nm": 16}, "structure": {"cell": {"a": 4.383, "b": 4.708, "c": 10.747}, "sites": [["Ca", "2a", 0, 0, 0], ["Ca", "2b", 0.5, 0, 0.2845], ["Pd", "2a", 0, 0, 0.7192], ["Sn", "2b", 0.5, 0, 0.5823]], "relaxed_in": "r²SCAN", "starting_structure": "a guess, made by putting other elements into a known structure and scaling its cell"}, "ground_state": {"method": "r²SCAN", "program": "dft", "energy_above_hull_meV_per_atom": 128, "magnetic_order": "none"}, "notes_on_the_results": {"notes": ["The free electrons' plasma energy is 3.82 eV (5.5 along a, 2.5 along b and 2.7 along c). The plasmon is given for light polarised along a, where the crystal conducts best. That polarisation's ε₁ first rises through zero at 1.28 eV, but with an ε₂ of 14 that is too damped to count as a plasmon. The lowest zero that is sharp, or has little loss, is the plasmon at 6.73 eV. By axis, the lowest plasmons are: 6.73 eV (a zero at 1.28 eV is too damped) along a, none under 8 eV (a zero at 0.79 eV is too damped) along b and none under 8 eV (a zero at 0.68 eV is too damped) along c.", "Up to 8 eV, the mean ε₂ of the transitions between bands has local peaks of 25 at 1.6 eV and 13 at 2.5 eV. For light polarised along a, the ε₂ of the transitions between bands is already over 1 at 0.3 eV, the lowest energy that is looked at, so no onset is given. A clear window, in which it stays under 1 just above the plasmon, is looked for only where the plasmon lies under 5 eV.", "At 633 nm, by axis, ε is −16 + 11i along a, 0.43 + 12i along b and −2.8 + 13i along c. Depending on the polarisation, it reflects 77% along a, 45% along b and 52% along c, a contrast of 33 points by the unrounded values.", "Between 0.5 and 5 eV, a small sphere of it in water absorbs with its most prominent peak at 3.32 eV, where its cross-section for each volume is 79 μm² per μm³ and ε is −2.7 + 2.7i for the polarisation that absorbs most. The sphere's plasmon needs ε₁ near −3.5 and a small ε₂.", "From 3.21 eV to 5.13 eV, ε₁ is negative for one polarisation and positive for another, and that is the widest of several such stretches. But to count as hyperbolic it has to be larger in size than ε₂ in both, and no such range is 0.05 eV wide. Within that stretch it comes nearest at 4.96 eV, where ε is −1.1 + 4.6i along a, 1.3 + 5.7i along b and −0.74 + 4.0i along c."]}, "run_times": {"this_property": ["r²SCAN single point with independent-particle optics (4 atoms, 576 k-points, 288-point k-mesh for the optics, 73 bands, k·p interpolation between the k-points): 53 s on 4 vCPUs (AMD EPYC)."]}}